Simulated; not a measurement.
{"formula": "Cs2RbMgI5", "space_group": "Immm", "property": "band gap", "method": {"name": "HSE06, without phonons or spin–orbit coupling, but for the values that name the coupling", "program": "dft"}, "notes": ["The change that spin–orbit coupling makes to the gap is from HSE06 made self-consistent with it.", "Coordinates of k are in the reciprocal axes of the conventional cell."], "structure": {"cell": {"a": 5.655, "b": 8.423, "c": 17.878}, "sites": [["Cs", "4i", 0, 0, 0.2925], ["Rb", "2b", 0, 0.5, 0.5], ["Mg", "2d", 0.5, 0, 0.5], ["I", "2c", 0.5, 0.5, 0], ["I", "8l", 0, 0.2492, 0.116]], "relaxed_in": "r²SCAN+rVV10", "starting_structure": "a calculated one from the Alexandria database"}, "values": {"band_gap_eV": 4.04, "gap_type": "indirect, but nearly direct", "valence_top_at": "zone-boundary point k = (0, 0, 1)", "conduction_bottom_at": "Γ", "least_direct_gap_eV": 4.05, "least_direct_gap_at": "Γ", "band_gap_with_spin_orbit_eV": 3.89, "gap_type_with_spin_orbit": "direct, or nearly so", "least_direct_gap_with_spin_orbit_eV": 3.89}, "ground_state": {"method": "r²SCAN+rVV10", "program": "dft", "energy_above_hull_meV_per_atom": 60, "band_gap_eV": 3.62, "band_gap_with_spin_orbit_eV": 3.5, "magnetic_order": "none"}, "notes_on_the_results": {"on_the_method": {"known_error": "In our tests on ten ionic halides to which it gave 4 to 6 eV, HSE06 was 1.1 to 2.6 eV narrower than the measured band gap."}}, "run_times": {"this_property": ["HSE06 single point with band energies, 2 runs (9 atoms): 12 s (9 k-points, bands at 2 k-points) and 24 s (16 k-points, bands at 3 k-points) on 16 vCPUs (Intel Xeon).", "HSE06+SOC single point with band energies (9 atoms, 9 k-points, bands at 2 k-points): 53 s on 16 vCPUs (Intel Xeon).", "Together these used 24 vCPU-minutes."]}}